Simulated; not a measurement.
{"formula": "K2AsH", "space_group": "Cmcm", "property": "orbital make-up of the electronic states", "method": {"name": "r²SCAN+rVV10, with Löwdin's projections of the states", "program": "our DFT code", "known_error": "In our tests on 61 crystals, our DFT code and VASP agreed within 0.05 eV on a centre and 1 point on a share nine times in ten, but another choice of orbitals often changes a share by 10 to 60% of itself, and typically moves a centre by 0.1 eV, or by 0.3 for an early metal's d and 0.7 for a metal's p."}, "notes": ["Our DFT code projects the states on free atoms' orbitals, made orthogonal by Löwdin's method, and our own script averages over energy, so counts and shares are approximate.", "A shell's centre is the mean energy of the middle 80% of its filled states, over all its element's atoms, and its marks are the means around their 10% and 90% points. Its count includes its share of the bonds, so a formally empty shell has one too.", "Energies are from the valence-band top, and states are counted down to −12 eV, or −17 for K 3p, As 4s and As 4p. A shell may have gaps between its marks, so its centre is a mean and needn't be a level. Weight in a distant band can pull a mark far out, and the centre too.", "The shares of the highest filled and the lowest empty state are means over any states that are degenerate with them. Those within 0.3 eV can differ, since a flatter band nearby can outweigh that state.", "The remaining notes are on the crystal's structure and ground state.", "The gap in r²SCAN+rVV10 is typically 20 to 30% too narrow, by our tests."], "caution": "Some of these results are doubtful; see the notes after them.", "values": {"filled_shells": {"K 3p": {"electrons_per_atom": 6.0, "centre_eV": -14.18, "lower_mark_eV": -14.3, "upper_mark_eV": -14.1}, "As 4s": {"electrons_per_atom": 1.7, "centre_eV": -9.2, "lower_mark_eV": -9.9, "upper_mark_eV": -3.6}, "As 4p": {"electrons_per_atom": 4.4, "centre_eV": -0.89, "lower_mark_eV": -3.7, "upper_mark_eV": -0.1}, "H 1s": {"electrons_per_atom": 1.0, "centre_eV": -5.9, "lower_mark_eV": -9.9, "upper_mark_eV": -3.5}}, "shares_within_0.3_eV_of_the_valence_band_top_percent": {"As 4p": 93, "the rest": 7}, "shares_within_0.3_eV_of_the_conduction_band_bottom_percent": {"As 4s": 20, "As 4p": 8, "H 1s": 2, "the rest": 70}, "shares_of_the_highest_filled_state_percent": {"As 4p": 96, "the rest": 4}, "shares_of_the_lowest_empty_state_percent": {"As 4s": 22, "As 4p": 3, "H 1s": 1, "the rest": 75}}, "structure": {"cell": {"a": 8.081, "b": 7.527, "c": 8.075}, "sites": [["K", "8e", 0.2485, 0, 0], ["As", "4c", 0, 0.255, 0.25], ["H", "4c", 0, 0.0501, 0.25]], "relaxed_in": "r²SCAN+rVV10", "starting_structure": "a calculated one from the Alexandria database"}, "ground_state": {"method": "r²SCAN+rVV10", "program": "our DFT code", "energy_above_hull_meV_per_atom": 0, "magnetic_order": "none"}, "notes_on_the_results": {"notes": ["The highest energy at which K 3p holds most of the states is −14.01 eV, and the next band begins 4.00 eV above that.", "The rest of the states lies in shells that aren't named, such as most elements' outer s, or in no orbital, as between the atoms. At the conduction-band bottom it is so large that the named shells are a poor description. Most metals' empty p shells aren't projected on, so their neighbours' counts and shares take in part of that weight."]}, "run_times": {"this_property": ["Our DFT code, r²SCAN+rVV10 single point with density of states (8 atoms, 75 k-points, 700-point k-mesh for the density of states): 8 s on 16 vCPUs (AMD EPYC)."]}}